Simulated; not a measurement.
{"formula": "Y6NiGe2", "space_group": "P-62m", "property": "relaxed structure and formation energy", "method": {"name": "r²SCAN", "program": "dft", "known_error": "On magnetic metals in our tests, it missed measured formation enthalpies by 0.08 eV per atom and volumes by 2% on average. Its competing phases and elements may have used any of our builds. Put on one zero, their energies agreed within 0.13 meV per atom in nine of ten, but about one magnetic run in fifty ended in another state."}, "notes": ["A learned potential took the relaxation's first steps, and DFT finished it. No distortion of lower symmetry was looked for, except any that an order of spins or orbitals brings, so the crystal may be unstable against one.", "The hull is built from a list of measured and predicted phases of these elements, in the same method. Most of those were relaxed by a learned potential and then loosely by DFT, which in a few left the potential's cell as it was.", "In our tests the cohesive energies of 22 transition metals missed by 0.4 eV per atom on average, and a compound carries its elements' errors in proportion.", "The states at the Fermi level are averaged over about 0.1 eV.", "A label such as Y1 counts that element's sites, in the structure's order.", "The formation energy is relative to hcp Y (ferromagnetic in r²SCAN, unlike the real metal; the moments lower that metal by about 40 meV per Y atom), ferromagnetic fcc Ni and diamond Ge.", "Our list of phases has no other structure of this formula, so none was compared.", "r²SCAN can give a metal moments that are too large, or that the real one lacks, and can choose the wrong order."], "values": {"formation_energy_eV_per_atom": -0.57, "energy_above_hull_meV_per_atom": 69, "cohesive_energy_eV_per_atom": 4.7, "band_gap_eV": 0.0, "states_at_fermi_level_per_eV_per_atom": 0.77, "unenhanced_sommerfeld_coefficient_mJ_per_K2_per_mol_of_atoms": 1.81, "density_g_per_cm3": 5.39, "volume_Å3_per_atom": 25.23, "magnetic_order": "ferromagnetic", "kind_of_order_is_decided_in_this_method": true, "net_moment_μB_per_formula_unit": 2.83, "dimensions_of_bonding": 3, "is_polar": false, "nearest_neighbours_Å": {"Y–Ni": 2.88, "Y–Ge": 3.04}, "neighbours": {"Y1": "4 Ge at 3.18 Å, 1 Ni at 3.24 Å and 6 Y (2 at 3.42 and 4 at 3.51 Å)", "Y2": "2 Ni at 2.88 Å, 2 Ge at 3.04 Å and 8 Y (2 at 3.42, 2 at 3.46 and 4 at 3.51 Å)", "Ni": "9 Y (6 at 2.88 and 3 at 3.24 Å) [tricapped trigonal prism]", "Ge": "9 Y (3 at 3.04 and 6 at 3.18 Å)"}, "lowest_mixture_of_other_formulas": [{"formula": "Y5Ge3", "space_group": "P6_3/mcm", "share_of_atoms": 0.593, "formation_energy_eV_per_atom": -0.927, "structure_is_from": "the Materials Project"}, {"formula": "Y3Ni", "space_group": "Pnma", "share_of_atoms": 0.37, "formation_energy_eV_per_atom": -0.206, "structure_is_from": "the Materials Project"}, {"formula": "YNi", "space_group": "Pnma", "share_of_atoms": 0.037, "formation_energy_eV_per_atom": -0.374, "structure_is_from": "the Materials Project"}], "energy_above_that_mixture_meV_per_atom": 69}, "structure": {"cell": {"a": 7.959, "c": 4.139}, "sites": [["Y", "3f", 0.4074, 0, 0], ["Y", "3g", 0.7492, 0, 0.5], ["Ni", "1a", 0, 0, 0], ["Ge", "2d", "1/3", "2/3", 0.5]], "relaxed_in": "r²SCAN", "before_relaxation": {"source": "a calculated one from the Open Quantum Materials Database", "space_group": "P-62m", "cell": {"a": 7.937, "c": 4.145}, "sites": [["Y", "3f", 0.4112, 0, 0], ["Y", "3g", 0.7509, 0, 0.5], ["Ni", "1a", 0, 0, 0], ["Ge", "2d", "1/3", "2/3", 0.5]]}}, "run_times": {"relaxation_and_ground_state": ["The learned potential PET-OMat, first guess at the structure, which DFT may not use (9 atoms): 7 s on 4 vCPUs (Intel Xeon).", "r²SCAN single point, 6 runs (9 atoms): from 33 s (250 k-points, light settings) to 83 s (300 k-points, spin-polarised, light settings) on 4 vCPUs (Intel Xeon), summing to 6.5 min.", "r²SCAN single point, 9 runs (spin-polarised): from 37 s (9 atoms, 588 k-points) to 4.5 min (36 atoms, 147 k-points) on 16 vCPUs (Intel Xeon), summing to 15 min.", "r²SCAN relaxation, 4 runs (spin-polarised): from 21 s (9 atoms, 225 k-points, 5 steps) to 2.2 min (36 atoms, 75 k-points, 7 steps) on 16 vCPUs (Intel Xeon), summing to 4.4 min.", "r²SCAN single point with band energies (9 atoms, 588 k-points, bands at 120 k-points, spin-polarised): 39 s on 16 vCPUs (Intel Xeon).", "Together these used 5.8 vCPU-hours."]}}